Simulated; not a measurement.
{"formula": "BiB3O6", "space_group": "P2_1/c", "property": "point defect", "of": {"defect": "interstitial B"}, "method": {"name": "HSE06 supercell at one k-point, with the atoms held where r²SCAN left them after a search in PBEsol, and corrected for its size", "program": "VASP 6.6.1, with our DFT code for the band gap and the permittivities, and pydefect 0.10.1 for the correction"}, "notes": ["Only its likeliest places were calculated, so a lower one may have been missed. Only the nearest neighbours are listed, so longer bonds may be left out.", "In such a compound of Bi, HSE06's gap may be too wide as well as too narrow, and the levels' depths err with it.", "The remaining notes are on the crystal's structure and ground state.", "With spin–orbit coupling a gap in r²SCAN is usually too narrow, so it needn't be nearer the real one than the gap without."], "caution": "Some of these results are doubtful; see the notes after them.", "values": {"host_band_gap_eV": 4.93, "stable_charges": null, "transition_levels": [{"charges": "+3/+1", "above_valence_band_eV": 3.26, "below_conduction_band_eV": 1.68}, {"charges": "+1/0", "above_valence_band_eV": null, "below_conduction_band_eV": null}]}, "structure": {"cell": {"a": 4.263, "b": 11.713, "c": 7.278, "beta": 91.02}, "sites": [["Bi", "4e", 0.1609, 0.1149, 0.3695], ["B", "4e", 0.2, 0.0926, 0.8687], ["B", "4e", 0.3105, 0.6253, 0.4348], ["B", "4e", 0.319, 0.6614, 0.7941], ["O", "4e", 0.1481, 0.6266, 0.6173], ["O", "4e", 0.1929, 0.5296, 0.3215], ["O", "4e", 0.2117, 0.7223, 0.3246], ["O", "4e", 0.2288, 0.5795, 0.9389], ["O", "4e", 0.3441, 0.1581, 0.7258], ["O", "4e", 0.3559, 0.1162, 0.0411]], "relaxed_in": "r²SCAN", "starting_structure": "a calculated one from the Materials Project"}, "ground_state": {"method": "r²SCAN", "program": "our DFT code", "energy_above_hull_meV_per_atom": 0, "magnetic_order": "none"}, "notes_on_the_results": {"notes": ["Charges from +3 to +1 were calculated, in a supercell of 120 atoms whose images lie 8.5 Å apart. There, at one mean-value k-point, away from Γ, VASP relaxed about 21 defect structures with PBEsol, and then, with r²SCAN, the best at each charge that the defect held. A relaxation stops, often at its first step in the second functional, once it is predicted to gain under 4 meV more in the first or 8 meV in the second, and that gain is counted. One that runs out of steps may have up to 50 meV left. The size correction (after Kumagai and Oba) uses a static permittivity of 11 to 26 by axis.", "VASP then ran HSE06 on three of the defect's structures and on the perfect cell, with the atoms held. Those are the states that were stable in r²SCAN or might become so, and the hybrid hasn't tested any other charge. The valence-band top is the perfect cell's highest level, moved by r²SCAN's step from its k-point to the true top, and the gap of 4.9 eV is HSE06's by our DFT code. These values leave out spin–orbit coupling, which narrows the ground state's gap by 0.54 eV.", "The study in r²SCAN has these doubts. No charge more negative than +1 was calculated. The defect may rearrange again to take more carriers, so which of those are stable isn't known. The hybrid ran only on its structures, so a level beside a charge of 0 isn't settled here either.", "As the Fermi level rises through the gap, the defect's charge seems to go from +3 to +1, then 0. (+3/+1) lies 3.26 eV above the valence-band top and 1.68 eV below the conduction-band bottom. It takes more than one electron at once (negative U), and there the charge +2 lies 0.37 eV higher. (+1/0) isn't settled: at a charge of 0, its electron might trap itself in so polar a crystal, and no distortion that would trap it was calculated. It isn't known whether the defect can turn negative.", "At a charge of +3, it has 4 O at 1.38 to 1.59 Å, and 2 Bi atoms have moved 0.6 to 0.7 Å away from it. At a charge of +1, it has 3 O at 1.46 to 1.53 Å, and one Bi atom has moved 1.0 Å away from it.", "The search started with this B in the crystal's open spaces, in a bond, and sharing a site with an atom of each element, though the outermost charges may have begun only in the open spaces. Where that left a charge with several likely forms, r²SCAN relaxed each, and chose among them. A lower form that none of the starts leads to isn't ruled out.", "Another form of this crystal is 4 meV per atom lower, so this one may be unstable to a distortion that this supercell can't hold.", "The remaining notes are on the crystal's structure and ground state.", "Without spin–orbit coupling, a wide gap in r²SCAN of an oxide of Bi is typically within about 10% of the measured edge of absorption."], "on_the_method": {"known_error": "This sort of defect wasn't checked systematically, but donors' levels deeper than 0.1 eV were 0.3 eV from measured ones on average, and anion vacancies' 0.5 eV."}}, "run_times": {"this_property": ["Our DFT code, r²SCAN single point (40 atoms, 24 k-points): 19 s on 4 vCPUs (AMD EPYC).", "Our DFT code, HSE06 single point with band energies (40 atoms, 20 k-points, bands at 4 k-points): 2.9 min on 16 vCPUs (AMD EPYC).", "Our DFT code, r²SCAN single point with band energies (40 atoms, 56 k-points, bands at 4 k-points): 15 s on 16 vCPUs (AMD EPYC).", "Our DFT code, r²SCAN DFPT Γ-point phonons, permittivity and Born charges with their ground state (40 atoms, 24 k-points, further k-points of its own for the field's response): 87 s on 16 vCPUs (AMD EPYC).", "pydefect, finite-size charge corrections, 32 runs: 2 to 5 s each on 4 vCPUs, summing to 1.8 min.", "Its runs, timed or not, include those on the perfect crystal, and the semilocal search for the defect's structures."]}}